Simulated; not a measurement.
{"formula": "La2HfPd9", "space_group": "P4/mmm", "property": "orbital make-up of the electronic states", "method": {"name": "r²SCAN, with Löwdin's projections of the states", "program": "our DFT code", "known_error": "In our tests on 61 crystals, our DFT code and VASP agreed within 0.05 eV on a centre and 1 point on a share nine times in ten, but another choice of orbitals often changes a share by 10 to 60% of itself, and typically moves a centre by 0.1 eV, or by 0.3 for an early metal's d and 0.7 for a metal's p."}, "notes": ["Our DFT code projects the states on free atoms' orbitals, made orthogonal by Löwdin's method, and our own script averages over energy, so counts and shares are approximate.", "A shell's centre is the mean energy of the middle 80% of its filled states, over all its element's atoms, and its marks are the means around their 10% and 90% points. Its count includes its share of the bonds, so a formally empty shell has one too.", "Energies are from the Fermi level, and states are counted down to −12 eV, or −17 for La 5d and Hf 5d. A shell may have gaps between its marks, so its centre is a mean and needn't be a level. Weight in a distant band can pull a mark far out, and the centre too.", "Densities of states are of both spins, and are converged to about 5%, except beside narrow peaks and in dips. Those at the Fermi level are averaged over about 0.1 eV, so beside a steep edge they take in its tail.", "The d shell of La is wide enough to take in part of the neighbours' states, so its weight in the filled states and at the Fermi level can be too high.", "The f shell of La is empty in the free atom, so its count is mixed in from other states, and its weight in the filled states and at the Fermi level depends much on the projection.", "These states are calculated without spin–orbit coupling, which would split Hf 5d."], "caution": "Some of these results are doubtful; see the notes after them.", "structure": {"cell": {"a": 4.126, "c": 12.395}, "sites": [["La", "2g", 0, 0, 0.3297], ["Hf", "1a", 0, 0, 0], ["Pd", "1c", 0.5, 0.5, 0], ["Pd", "2e", 0, 0.5, 0.5], ["Pd", "2h", 0.5, 0.5, 0.3256], ["Pd", "4i", 0, 0.5, 0.1513]], "relaxed_in": "r²SCAN", "starting_structure": "a calculated one from the Alexandria database"}, "values": {"filled_shells": {"La 5d": {"electrons_per_atom": 2.2, "centre_eV": -3.08, "lower_mark_eV": -4.7, "upper_mark_eV": -0.7}, "La 4f": {"electrons_per_atom": 0.3, "centre_eV": -2.64, "lower_mark_eV": -4.1, "upper_mark_eV": -1.0}, "Hf 5d": {"electrons_per_atom": 2.7, "centre_eV": -3.38, "lower_mark_eV": -5.0, "upper_mark_eV": -0.9}, "Pd 4d": {"electrons_per_atom": 9.3, "centre_eV": -3.0, "lower_mark_eV": -4.6, "upper_mark_eV": -1.4}}, "states_at_the_fermi_level_per_eV_per_atom": 0.22, "mean_states_per_eV_per_atom_in_ranges_from_the_fermi_level": {"−1.5 to 0 eV": 0.64, "−0.3 to 0 eV": 0.23, "0 to 0.3 eV": 0.18, "0 to 1.5 eV": 0.17}, "shares_at_the_fermi_level_percent": {"La 5d": 24, "Pd 4d": 15, "Hf 5d": 13, "La 4f": 3, "the rest": 45}, "states_at_the_fermi_level_per_eV_per_atom_of_its_element": {"La 5d": 0.32, "La 4f": 0.035, "Hf 5d": 0.35, "Pd 4d": 0.043}}, "ground_state": {"method": "r²SCAN", "program": "our DFT code", "energy_above_hull_meV_per_atom": 6, "magnetic_order": "none"}, "notes_on_the_results": {"notes": ["Within 1.5 eV of the Fermi level the density of states, per eV and atom and averaged over about 0.1 eV, is highest (1.21) at −1.05 eV. Within 1.5 eV of the Fermi level it is lowest (0.095) at +0.90 eV.", "The rest of the states lies in shells that aren't named, such as most elements' outer s, or in no orbital, as between the atoms. At the Fermi level it is so large that the named shells are a poor description. Most metals' empty p shells aren't projected on, so their neighbours' counts and shares take in part of that weight."]}, "run_times": {"this_property": ["Our DFT code, r²SCAN single point with density of states (12 atoms, 243 k-points, 1,536-point k-mesh for the density of states): 30 s on 16 vCPUs (AMD EPYC)."]}}